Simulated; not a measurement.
{"formula": "Ca2SiO4", "space_group": "I4/mmm", "property": "surface energy and band edges", "of": {"face": "(0 0 1)", "termination": "O, with Ca at 0.11 Å beneath it as cut"}, "method": {"name": "r²SCAN on a slab, with HSE06 for the band edges that are marked so", "program": "dft", "known_error": "In our tests on ten faces, ionisation energies were on average 0.4 eV off in HSE06 and 0.8 in r²SCAN, and up to 1.1 and 1.7 too low (MgO), and seven faces' affinities 0.3 and 0.4 eV off on average, and up to 0.9 and 1.2; the surface energy is untested."}, "notes": ["The cut breaks 15.7 Ca–O (2.31 Å) bonds per nm², for the two new faces together.", "The slab is bare and stoichiometric. A learned potential (PET-OMat) chose its cut and starting positions, from which r²SCAN relaxed it, with its middle held. A reconstruction may have been missed.", "The remaining notes are on the crystal's structure and ground state.", "The gap in r²SCAN is typically 20 to 30% too narrow, by our tests."], "structure": {"cell": {"a": 3.567, "c": 11.637}, "sites": [["Ca", "4e", 0, 0, 0.3538], ["Si", "2a", 0, 0, 0], ["O", "4c", 0, 0.5, 0], ["O", "4e", 0, 0, 0.1553]], "relaxed_in": "r²SCAN", "starting_structure": "a calculated one from the Materials Project", "slab": {"atoms": 28, "thickness_A": 23.3, "surface_cell": {"a": 3.57, "b": 3.57, "gamma": 90.0}}}, "values": {"surface_energy_J_per_m2": 0.9, "ionisation_energy_eV": 4.07, "electron_affinity_eV": -0.85, "ionisation_energy_hse06_eV": 4.75, "electron_affinity_hse06_eV": -1.37, "tensile_surface_stress_averaged_over_directions_N_per_m": 1.8, "outer_atoms_move_out_from_slab_middle_A": {"O": 0.0}}, "ground_state": {"method": "r²SCAN", "program": "dft", "energy_above_hull_meV_per_atom": 153, "magnetic_order": "none"}, "notes_on_the_results": {"notes": ["The slab's lowest empty level lies 1.4 eV below the crystal's conduction band. It isn't counted as a state of the face, since it is bound by under 0.7 eV, if at all, and so probably spreads into the vacuum.", "The remaining notes are on the crystal's structure and ground state.", "The crystal lies 153 meV per atom above another structure of this formula, a measured one (COD 9014595) in space group Pnma."]}, "run_times": {"this_property": ["The learned potential PET-OMat, first guess at the structure, which DFT may not use (7 atoms): 7 s on 4 vCPUs (Intel Xeon).", "The learned potential PET-OMat, screening and relaxations of candidate slabs, 3 runs (at most 128 atoms): from 63 s (1 face) to 6.3 min (13 faces) on 16 vCPUs (AMD EPYC), summing to 8.8 min.", "r²SCAN relaxation in a fixed cell (21 atoms, 25 k-points, cell with vacuum, 4 steps): 10 s on 4 vCPUs (AMD EPYC).", "r²SCAN relaxation in a fixed cell, 5 runs (cell with vacuum): from 9 s (28 atoms, 25 k-points, 2 steps) to 67 s (84 atoms, 9 k-points, 9 steps) on 16 vCPUs (AMD EPYC), summing to 2.5 min.", "r²SCAN single point, 8 runs: from 5 s (7 atoms, 180 k-points) to 33 s (35 atoms, 16 k-points, cell with vacuum) on 4 vCPUs (AMD EPYC), summing to 1.9 min.", "r²SCAN single point, 8 runs: from 11 s (56 atoms, 4 k-points, cell with vacuum) to 3.8 min (84 atoms, 72 k-points, cell with vacuum) on 16 vCPUs (AMD EPYC), summing to 7.2 min.", "r²SCAN single point with band energies, 3 runs (cell with vacuum): from 11 s (28 atoms, 36 k-points, bands at 28 k-points) to 1.7 min (84 atoms, 12 k-points, bands at 20 k-points) on 16 vCPUs (AMD EPYC), summing to 2.8 min.", "r²SCAN single point with band energies, 2 runs (7 atoms, bands at 1 k-point): 4 s (64 k-points) and 5 s (147 k-points) on 4 vCPUs (AMD EPYC).", "HSE06 single point with band energies (7 atoms, 64 k-points, bands at 2 k-points): 6 s on 16 vCPUs (AMD EPYC).", "HSE06 single point, 3 runs (cell with vacuum): from 16 s (21 atoms, 16 k-points) to 38 s (56 atoms, 4 k-points) on 16 vCPUs (AMD EPYC), summing to 80 s.", "Together these used 6.2 vCPU-hours.", "These runs were for 4 cuts of its faces together."]}}